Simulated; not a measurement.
{"series": "Core levels after adsorption of AlEt3 on amorphous SiO₂", "what_changes": "how the surface is ended", "about": "These values are gathered from the members' own records, and the series may have further members that aren't given here. A pair of members is compared in the methods that have both. The methods disagree on it if two put it in opposite orders, each by more than any stated margin, and it's otherwise too close to tell if one is within that margin. Signs are counted likewise. A percentage is null where the mean size is within the margin. Agreement between methods doesn't show that they're right.", "quantities": [{"quantity": "Al 2p3/2 binding energy from the clean face's vacuum level, in eV", "methods_and_checks": ["Plane-wave PAW DFT in VASP 6.6.1, as the difference of total energies with and without a core hole, corrected on a surface for the hole's periodic images. Each functional takes the same structure, which r²SCAN+rVV10 in our DFT code relaxed, mostly from a learned potential's proposal. Each element's binding energies are tied to one measured line, so the functionals' agreement on their size shows little, and it's their changes between members that test them. The runs have a frozen core, and on our test molecules r²SCAN's 2p shifts of Al, Si, P and S were on average 6 to 7% larger than all-electron PySCF's, by up to 0.6 eV, and some metals' were off by as large a share or more. A small shift whose initial- and final-state parts nearly cancel can be off by a larger one. A member with unlike atoms of an element gives the sort that its note names. Unless the quantity names an element, that atom can be of another element from one member to the next, as the one that binds comes first. Outside metals each face has its own zero, its vacuum level, so a change of binding energy between faces includes that of their potentials, and spectra wouldn't show it as it stands. Members can differ in their site and coverage, and their own records have the known errors."], "members": [{"member": "amorphous SiO₂ with 4.1 Si–CH₃ per nm²", "note": "2p3/2 of Al in AlEt3, bonded to 3 C, and to O of the surface; its sort is unchecked against measurements", "r²SCAN": 76.97, "HSE06": 76.92, "PBEsol": 76.89}, {"member": "amorphous SiO₂ with 4.1 OH per nm²", "note": "2p3/2 of Al in AlEt3, bonded to 3 C, and to O of the surface; its sort is unchecked against measurements", "r²SCAN": 77.69, "HSE06": 77.64, "PBEsol": 77.59}, {"member": "dried amorphous SiO₂, with strained, exposed Si and 1.4 free OH per nm²", "note": "2p3/2 of Al in AlEt3, bonded to 3 C, and to O of the surface; its sort is unchecked against measurements", "r²SCAN": 77.65, "HSE06": 77.59, "PBEsol": 77.55}], "agreement": {"margin": 0.1, "all methods": {"on_each_member's_sign": {"agree": 3, "disagree": 0}, "on_each_pair's_order": {"agree": 2, "disagree": 0, "too_close_to_tell": 1}}, "HSE06 against r²SCAN": {"on_each_member's_sign": {"agree": 3, "disagree": 0}, "on_each_pair's_order": {"agree": 2, "disagree": 0, "too_close_to_tell": 1}, "mean_difference": -0.0533, "mean_absolute_difference_as_percent_of_the_mean_size": 0.1, "mean_absolute_difference_in_changes_between_members_as_percent_of_their_mean_size": 1.4}, "PBEsol against r²SCAN": {"on_each_member's_sign": {"agree": 3, "disagree": 0}, "on_each_pair's_order": {"agree": 2, "disagree": 0, "too_close_to_tell": 1}, "mean_difference": -0.0933, "mean_absolute_difference_as_percent_of_the_mean_size": 0.1, "mean_absolute_difference_in_changes_between_members_as_percent_of_their_mean_size": 2.8}}}, {"quantity": "shift from free AlEt3's Al bonded to 3 C, in eV", "methods_and_checks": ["Plane-wave PAW DFT in VASP 6.6.1, as the difference of total energies with and without a core hole, corrected on a surface for the hole's periodic images. Each functional takes the same structure, which r²SCAN+rVV10 in our DFT code relaxed, mostly from a learned potential's proposal. Each element's binding energies are tied to one measured line, so the functionals' agreement on their size shows little, and it's their changes between members that test them. The runs have a frozen core, and on our test molecules r²SCAN's 2p shifts of Al, Si, P and S were on average 6 to 7% larger than all-electron PySCF's, by up to 0.6 eV, and some metals' were off by as large a share or more. A small shift whose initial- and final-state parts nearly cancel can be off by a larger one. A member with unlike atoms of an element gives the sort that its note names. Unless the quantity names an element, that atom can be of another element from one member to the next, as the one that binds comes first. Outside metals each face has its own zero, its vacuum level, so a change of binding energy between faces includes that of their potentials, and spectra wouldn't show it as it stands. Members can differ in their site and coverage, and their own records have the known errors."], "members": [{"member": "amorphous SiO₂ with 4.1 Si–CH₃ per nm²", "note": "2p3/2 of Al in AlEt3, bonded to 3 C, and to O of the surface; counted from free AlEt3's Al bonded to 3 C; its sort is unchecked against measurements", "r²SCAN": -1.93, "HSE06": -1.96, "PBEsol": -1.98}, {"member": "amorphous SiO₂ with 4.1 OH per nm²", "note": "2p3/2 of Al in AlEt3, bonded to 3 C, and to O of the surface; counted from free AlEt3's Al bonded to 3 C; its sort is unchecked against measurements", "r²SCAN": -1.21, "HSE06": -1.24, "PBEsol": -1.28}, {"member": "dried amorphous SiO₂, with strained, exposed Si and 1.4 free OH per nm²", "note": "2p3/2 of Al in AlEt3, bonded to 3 C, and to O of the surface; counted from free AlEt3's Al bonded to 3 C; its sort is unchecked against measurements", "r²SCAN": -1.26, "HSE06": -1.29, "PBEsol": -1.32}], "agreement": {"margin": 0.1, "all methods": {"on_each_member's_sign": {"agree": 3, "disagree": 0}, "on_each_pair's_order": {"agree": 2, "disagree": 0, "too_close_to_tell": 1}}, "HSE06 against r²SCAN": {"on_each_member's_sign": {"agree": 3, "disagree": 0}, "on_each_pair's_order": {"agree": 2, "disagree": 0, "too_close_to_tell": 1}, "mean_difference": -0.03, "mean_absolute_difference_as_percent_of_the_mean_size": 2.0, "mean_absolute_difference_in_changes_between_members_as_percent_of_their_mean_size": 0.0}, "PBEsol against r²SCAN": {"on_each_member's_sign": {"agree": 3, "disagree": 0}, "on_each_pair's_order": {"agree": 2, "disagree": 0, "too_close_to_tell": 1}, "mean_difference": -0.06, "mean_absolute_difference_as_percent_of_the_mean_size": 4.1, "mean_absolute_difference_in_changes_between_members_as_percent_of_their_mean_size": 2.8}}}, {"quantity": "C 1s binding energy from the clean face's vacuum level, in eV", "methods_and_checks": ["Plane-wave PAW DFT in VASP 6.6.1, as the difference of total energies with and without a core hole, corrected on a surface for the hole's periodic images. Each functional takes the same structure, which r²SCAN+rVV10 in our DFT code relaxed, mostly from a learned potential's proposal. Each element's binding energies are tied to one measured line, so the functionals' agreement on their size shows little, and it's their changes between members that test them. The runs have a frozen core, and on our test molecules r²SCAN's 2p shifts of Al, Si, P and S were on average 6 to 7% larger than all-electron PySCF's, by up to 0.6 eV, and some metals' were off by as large a share or more. A small shift whose initial- and final-state parts nearly cancel can be off by a larger one. A member with unlike atoms of an element gives the sort that its note names. Unless the quantity names an element, that atom can be of another element from one member to the next, as the one that binds comes first. Outside metals each face has its own zero, its vacuum level, so a change of binding energy between faces includes that of their potentials, and spectra wouldn't show it as it stands. Members can differ in their site and coverage, and their own records have the known errors."], "members": [{"member": "amorphous SiO₂ with 4.1 Si–CH₃ per nm²", "note": "1s of C in AlEt3, bonded to 2 H, C and Al; its sort is unchecked against measurements", "r²SCAN": 287.63, "HSE06": 287.66, "PBEsol": 287.73}, {"member": "amorphous SiO₂ with 4.1 OH per nm²", "note": "1s of C in AlEt3, bonded to 2 H, C and Al; its sort is unchecked against measurements", "r²SCAN": 288.39, "HSE06": 288.43, "PBEsol": 288.47}, {"member": "dried amorphous SiO₂, with strained, exposed Si and 1.4 free OH per nm²", "note": "1s of C in AlEt3, bonded to 2 H, C and Al; its sort is unchecked against measurements", "r²SCAN": 288.23, "HSE06": 288.25, "PBEsol": 288.31}], "agreement": {"margin": 0.1, "all methods": {"on_each_member's_sign": {"agree": 3, "disagree": 0}, "on_each_pair's_order": {"agree": 3, "disagree": 0}}, "HSE06 against r²SCAN": {"on_each_member's_sign": {"agree": 3, "disagree": 0}, "on_each_pair's_order": {"agree": 3, "disagree": 0}, "mean_difference": 0.03, "mean_absolute_difference_as_percent_of_the_mean_size": 0.0, "mean_absolute_difference_in_changes_between_members_as_percent_of_their_mean_size": 2.6}, "PBEsol against r²SCAN": {"on_each_member's_sign": {"agree": 3, "disagree": 0}, "on_each_pair's_order": {"agree": 3, "disagree": 0}, "mean_difference": 0.0867, "mean_absolute_difference_as_percent_of_the_mean_size": 0.0, "mean_absolute_difference_in_changes_between_members_as_percent_of_their_mean_size": 2.6}}}, {"quantity": "shift from free AlEt3's C bonded to 2 H, C and Al, in eV", "methods_and_checks": ["Plane-wave PAW DFT in VASP 6.6.1, as the difference of total energies with and without a core hole, corrected on a surface for the hole's periodic images. Each functional takes the same structure, which r²SCAN+rVV10 in our DFT code relaxed, mostly from a learned potential's proposal. Each element's binding energies are tied to one measured line, so the functionals' agreement on their size shows little, and it's their changes between members that test them. The runs have a frozen core, and on our test molecules r²SCAN's 2p shifts of Al, Si, P and S were on average 6 to 7% larger than all-electron PySCF's, by up to 0.6 eV, and some metals' were off by as large a share or more. A small shift whose initial- and final-state parts nearly cancel can be off by a larger one. A member with unlike atoms of an element gives the sort that its note names. Unless the quantity names an element, that atom can be of another element from one member to the next, as the one that binds comes first. Outside metals each face has its own zero, its vacuum level, so a change of binding energy between faces includes that of their potentials, and spectra wouldn't show it as it stands. Members can differ in their site and coverage, and their own records have the known errors."], "members": [{"member": "amorphous SiO₂ with 4.1 Si–CH₃ per nm²", "note": "1s of C in AlEt3, bonded to 2 H, C and Al; counted from free AlEt3's C bonded to 2 H, C and Al; its sort is unchecked against measurements", "r²SCAN": -1.73, "HSE06": -1.74, "PBEsol": -1.75}, {"member": "amorphous SiO₂ with 4.1 OH per nm²", "note": "1s of C in AlEt3, bonded to 2 H, C and Al; counted from free AlEt3's C bonded to 2 H, C and Al; its sort is unchecked against measurements", "r²SCAN": -0.97, "HSE06": -0.97, "PBEsol": -1.01}, {"member": "dried amorphous SiO₂, with strained, exposed Si and 1.4 free OH per nm²", "note": "1s of C in AlEt3, bonded to 2 H, C and Al; counted from free AlEt3's C bonded to 2 H, C and Al; its sort is unchecked against measurements", "r²SCAN": -1.13, "HSE06": -1.14, "PBEsol": -1.17}], "agreement": {"margin": 0.1, "all methods": {"on_each_member's_sign": {"agree": 3, "disagree": 0}, "on_each_pair's_order": {"agree": 3, "disagree": 0}}, "HSE06 against r²SCAN": {"on_each_member's_sign": {"agree": 3, "disagree": 0}, "on_each_pair's_order": {"agree": 3, "disagree": 0}, "mean_difference": -0.00667, "mean_absolute_difference_as_percent_of_the_mean_size": 0.5, "mean_absolute_difference_in_changes_between_members_as_percent_of_their_mean_size": 1.3}, "PBEsol against r²SCAN": {"on_each_member's_sign": {"agree": 3, "disagree": 0}, "on_each_pair's_order": {"agree": 3, "disagree": 0}, "mean_difference": -0.0333, "mean_absolute_difference_as_percent_of_the_mean_size": 2.6, "mean_absolute_difference_in_changes_between_members_as_percent_of_their_mean_size": 2.6}}}, {"quantity": "shift from free AlEt3's C bonded to 3 H and C, in eV", "methods_and_checks": ["Plane-wave PAW DFT in VASP 6.6.1, as the difference of total energies with and without a core hole, corrected on a surface for the hole's periodic images. Each functional takes the same structure, which r²SCAN+rVV10 in our DFT code relaxed, mostly from a learned potential's proposal. Each element's binding energies are tied to one measured line, so the functionals' agreement on their size shows little, and it's their changes between members that test them. The runs have a frozen core, and on our test molecules r²SCAN's 2p shifts of Al, Si, P and S were on average 6 to 7% larger than all-electron PySCF's, by up to 0.6 eV, and some metals' were off by as large a share or more. A small shift whose initial- and final-state parts nearly cancel can be off by a larger one. A member with unlike atoms of an element gives the sort that its note names. Unless the quantity names an element, that atom can be of another element from one member to the next, as the one that binds comes first. Outside metals each face has its own zero, its vacuum level, so a change of binding energy between faces includes that of their potentials, and spectra wouldn't show it as it stands. Members can differ in their site and coverage, and their own records have the known errors."], "members": [{"member": "amorphous SiO₂ with 4.1 Si–CH₃ per nm²", "note": "1s of C in AlEt3, bonded to 3 H and C; counted from free AlEt3's C bonded to 3 H and C; its sort is unchecked against measurements", "r²SCAN": -1.53, "HSE06": -1.53, "PBEsol": -1.56}, {"member": "amorphous SiO₂ with 4.1 OH per nm²", "note": "1s of C in AlEt3, bonded to 3 H and C; counted from free AlEt3's C bonded to 3 H and C; its sort is unchecked against measurements", "r²SCAN": -0.73, "HSE06": -0.72, "PBEsol": -0.76}, {"member": "dried amorphous SiO₂, with strained, exposed Si and 1.4 free OH per nm²", "note": "1s of C in AlEt3, bonded to 3 H and C; the mean of 1 at -0.82 and 2 at -0.77 in r²SCAN; counted from free AlEt3's C bonded to 3 H and C; its sort is unchecked against measurements", "r²SCAN": -0.79, "HSE06": -0.79, "PBEsol": -0.83}], "agreement": {"margin": 0.1, "all methods": {"on_each_member's_sign": {"agree": 3, "disagree": 0}, "on_each_pair's_order": {"agree": 2, "disagree": 0, "too_close_to_tell": 1}}, "HSE06 against r²SCAN": {"on_each_member's_sign": {"agree": 3, "disagree": 0}, "on_each_pair's_order": {"agree": 2, "disagree": 0, "too_close_to_tell": 1}, "mean_difference": 0.00333, "mean_absolute_difference_as_percent_of_the_mean_size": 0.3, "mean_absolute_difference_in_changes_between_members_as_percent_of_their_mean_size": 1.3}, "PBEsol against r²SCAN": {"on_each_member's_sign": {"agree": 3, "disagree": 0}, "on_each_pair's_order": {"agree": 2, "disagree": 0, "too_close_to_tell": 1}, "mean_difference": -0.0333, "mean_absolute_difference_as_percent_of_the_mean_size": 3.3, "mean_absolute_difference_in_changes_between_members_as_percent_of_their_mean_size": 1.2}}}, {"quantity": "shift from the substrate's own line, of a surface atom that the species has changed, in eV", "methods_and_checks": ["Plane-wave PAW DFT in VASP 6.6.1, as the difference of total energies with and without a core hole, corrected on a surface for the hole's periodic images. Each functional takes the same structure, which r²SCAN+rVV10 in our DFT code relaxed, mostly from a learned potential's proposal. Each element's binding energies are tied to one measured line, so the functionals' agreement on their size shows little, and it's their changes between members that test them. The runs have a frozen core, and on our test molecules r²SCAN's 2p shifts of Al, Si, P and S were on average 6 to 7% larger than all-electron PySCF's, by up to 0.6 eV, and some metals' were off by as large a share or more. A small shift whose initial- and final-state parts nearly cancel can be off by a larger one. A member with unlike atoms of an element gives the sort that its note names. Unless the quantity names an element, that atom can be of another element from one member to the next, as the one that binds comes first. Outside metals each face has its own zero, its vacuum level, so a change of binding energy between faces includes that of their potentials, and spectra wouldn't show it as it stands. Members can differ in their site and coverage, and their own records have the known errors."], "members": [{"member": "amorphous SiO₂ with 4.1 Si–CH₃ per nm²", "note": "1s of surface O bonded to 2 Si, and to Al of the species; its sort is unchecked against measurements", "r²SCAN": 0.51, "HSE06": 0.52, "PBEsol": 0.48}, {"member": "amorphous SiO₂ with 4.1 OH per nm²", "note": "1s of surface O bonded to H and Si, and to Al of the species; its sort is unchecked against measurements", "r²SCAN": 1.16, "HSE06": 1.17, "PBEsol": 1.05}, {"member": "dried amorphous SiO₂, with strained, exposed Si and 1.4 free OH per nm²", "note": "1s of surface O bonded to H and Si, and to Al of the species; its sort is unchecked against measurements", "r²SCAN": 1.44, "HSE06": 1.41, "PBEsol": 1.31}], "agreement": {"margin": 0.1, "all methods": {"on_each_member's_sign": {"agree": 3, "disagree": 0}, "on_each_pair's_order": {"agree": 3, "disagree": 0}}, "HSE06 against r²SCAN": {"on_each_member's_sign": {"agree": 3, "disagree": 0}, "on_each_pair's_order": {"agree": 3, "disagree": 0}, "mean_difference": -0.00333, "mean_absolute_difference_as_percent_of_the_mean_size": 1.6, "mean_absolute_difference_in_changes_between_members_as_percent_of_their_mean_size": 4.3}, "PBEsol against r²SCAN": {"on_each_member's_sign": {"agree": 3, "disagree": 0}, "on_each_pair's_order": {"agree": 3, "disagree": 0}, "mean_difference": -0.09, "mean_absolute_difference_as_percent_of_the_mean_size": 8.7, "mean_absolute_difference_in_changes_between_members_as_percent_of_their_mean_size": 10.8}}}]}